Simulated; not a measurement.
{"material": "monolayer h-BN on As(01-12)", "family": "monolayer boron nitride on conductors", "design": {"channel": "h-BN", "contact": "As", "face": "(01-12)"}, "system": "monolayer h-BN on As(01-12)", "channel": "h-BN", "contact": "As", "contact_structure": "arsenic type", "contact_face": "(01-12)", "method": "One unstrained sheet on a slab of the contact, relaxed in r²SCAN+rVV10 by our DFT code, with 0.1 eV of Gaussian smearing, from a structure that the learned potential PET-MAD had chosen and relaxed. The free sheet's HSE06 band edges, with spin–orbit shifts from r²SCAN in VASP, are placed by the electrostatic potential at the sheet's innermost atoms. The values are the cells' weighted mean.", "check_against_measurements": {"summary": "Against published spectra on nine clean conductors (graphite, and faces of Cu, Ni, Pt, Ir, Rh and Ru, such as those of Fernandez et al.), the hole barriers were all too low, by 0.49 eV on average. The change from one contact to another was 0.40 eV off (root mean square), against 0.93 for predicting no change, or 0.39 against 0.52 without Ni. Rh counts at the upper of its two bands, and Ru at an upper band that was read by eye from a figure of Brugger et al. (2008). With the value that they state, the change is 1.14 eV off, against 1.44. A tenth measured contact gave no result. The other properties, the metallic compounds and the layered conductors but graphite weren't compared. These figures are from single relaxations, with no second start close to the contact.", "properties": {"hole barrier": {"bar": "missed, with an error in a change of 1.14 eV if Ru counts at its source's own value, against a bar of 0.40 and 1.44 for predicting no change, though the least resolved change rests on the 0.40 eV that its upper band gives", "least_change_taken_as_resolved": "0.4 eV"}}}, "limits": "This is an ideal, clean and static contact to an undoped sheet, unlike a metal that is evaporated straight onto one. The free sheet's edges are moved rigidly, which leaves out the contact's screening of the gap and the mixing of their states. Barriers read from transistors can be far lower. Only pure Fe, Co and Ni have spin, and no charge density wave is looked for, though a contact's free top layer can relax into one. The sheet can shift one thin slab's work function by up to about 0.3 eV.", "caution": "Some of these results are doubtful; see the notes after them.", "definitions": "The electron barrier is the sheet's conduction edge less the Fermi level, and the hole barrier the Fermi level less its valence edge. The spacing is between the two facing planes of atoms. The work of separation parts the two without letting either relax.", "free_sheet": {"structure": "honeycomb", "lattice_A": [2.499, 2.499], "ionisation_energy_eV": 6.576, "electron_affinity_eV": 0.955}, "values": {"electron_barrier_eV": 3.242, "hole_barrier_eV": 2.379, "work_function_of_slab_underside_eV": 4.474, "vacuum_level_change_on_adding_sheet_eV": -0.221, "rigid_work_of_separation_J_per_m2": 0.294, "spacing_between_outer_planes_A": 3.451}, "cells": [{"contact_thickness": "8 planes", "contact_strains": [0.0318, -0.0026], "area_A2": 32.46, "weight": 0.5, "values": {"electron_barrier_eV": 3.176, "hole_barrier_eV": 2.445, "work_function_of_slab_underside_eV": 4.242, "vacuum_level_change_on_adding_sheet_eV": -0.054, "rigid_work_of_separation_J_per_m2": 0.297, "spacing_between_outer_planes_A": 3.426}, "largest_force_eV_per_A": 0.025, "structure_from_learned_potential": {"cell_A": [[0.0, 4.329, 0.0], [-7.498, 0.0, 0.0], [0.0, 0.0, 25.66]], "symbols": ["B", "N", "B", "N", "B", "N", "B", "N", "B", "N", "B", "N", "As", "As", "As", "As", "As", "As", "As", "As", "As", "As", "As", "As", "As", "As", "As", "As"], "positions_A": [[-4.994, 4.35, 18.637], [-4.993, 5.792, 18.637], [-6.244, 6.513, 18.646], [-6.243, 7.957, 18.642], [-2.494, 4.35, 18.638], [-2.494, 5.792, 18.637], [-3.744, 6.513, 18.63], [-3.744, 7.956, 18.624], [0.005, 4.35, 18.652], [0.005, 5.792, 18.66], [-1.244, 6.513, 18.647], [-1.244, 7.957, 18.645], [0.001, 0.384, 15.206], [-3.748, 0.385, 15.204], [-1.873, 3.07, 15.198], [-5.621, 3.07, 15.198], [-5.624, 2.592, 12.777], [-1.875, 2.592, 12.777], [0.0, 0.888, 12.774], [-3.749, 0.888, 12.774], [-3.749, 0.854, 9.484], [0.0, 0.854, 9.484], [-5.624, 3.479, 9.448], [-1.875, 3.479, 9.448], [-1.875, 3.446, 7.044], [-5.624, 3.446, 7.044], [-3.749, 1.742, 7.0], [0.0, 1.742, 7.0]]}, "structure_after_dft": {"cell_A": [[0.0, 4.329, 0.0], [-7.498, 0.0, 0.0], [0.0, 0.0, 25.66]], "symbols": ["B", "N", "B", "N", "B", "N", "B", "N", "B", "N", "B", "N", "As", "As", "As", "As", "As", "As", "As", "As", "As", "As", "As", "As", "As", "As", "As", "As"], "positions_A": [[-4.992, 4.377, 18.634], [-4.992, 5.819, 18.637], [-6.242, 6.541, 18.639], [-6.242, 7.985, 18.641], [-2.493, 4.377, 18.634], [-2.492, 5.819, 18.637], [-3.742, 6.54, 18.63], [-3.742, 7.983, 18.633], [0.007, 4.378, 18.642], [0.007, 5.821, 18.654], [-1.243, 6.541, 18.639], [-1.243, 7.985, 18.641], [-0.0, 0.377, 15.21], [-3.749, 0.379, 15.214], [-1.874, 3.07, 15.11], [-5.625, 3.07, 15.11], [-5.624, 2.592, 12.685], [-1.875, 2.592, 12.685], [0.0, 0.888, 12.76], [-3.749, 0.888, 12.76], [-3.749, 0.854, 9.61], [0.0, 0.854, 9.61], [-5.624, 3.479, 9.474], [-1.875, 3.479, 9.474], [-1.875, 3.446, 7.052], [-5.624, 3.446, 7.052], [-3.749, 1.742, 7.106], [0.0, 1.742, 7.106]]}}, {"contact_thickness": "10 planes", "contact_strains": [0.0318, -0.0026], "area_A2": 32.46, "weight": 0.5, "values": {"electron_barrier_eV": 3.307, "hole_barrier_eV": 2.313, "work_function_of_slab_underside_eV": 4.706, "vacuum_level_change_on_adding_sheet_eV": -0.388, "rigid_work_of_separation_J_per_m2": 0.291, "spacing_between_outer_planes_A": 3.475}, "largest_force_eV_per_A": 0.031, "structure_from_learned_potential": {"cell_A": [[0.0, 4.329, 0.0], [-7.498, 0.0, 0.0], [0.0, 0.0, 28.499]], "symbols": ["B", "N", "B", "N", "B", "N", "B", "N", "B", "N", "B", "N", "As", "As", "As", "As", "As", "As", "As", "As", "As", "As", "As", "As", "As", "As", "As", "As", "As", "As", "As", "As"], "positions_A": [[-5.018, 4.206, 21.47], [-5.018, 5.649, 21.468], [-6.268, 6.37, 21.48], [-6.268, 7.814, 21.48], [-2.519, 4.206, 21.471], [-2.519, 5.649, 21.471], [-3.769, 6.37, 21.462], [-3.769, 7.813, 21.466], [-0.02, 4.206, 21.486], [-0.02, 5.65, 21.498], [-1.269, 6.37, 21.482], [-1.27, 7.814, 21.482], [0.002, 0.331, 18.036], [-3.748, 0.33, 18.032], [-1.872, 3.049, 17.96], [-5.622, 3.049, 17.959], [-5.624, 2.592, 15.472], [-1.875, 2.592, 15.472], [0.0, 0.888, 15.457], [-3.749, 0.888, 15.457], [-3.749, 0.854, 12.605], [0.0, 0.854, 12.605], [-5.624, 3.479, 12.449], [-1.875, 3.479, 12.449], [-1.875, 3.446, 9.762], [-5.624, 3.446, 9.762], [-3.749, 1.742, 9.693], [0.0, 1.742, 9.693], [-7.498, 1.708, 7.183], [-3.749, 1.708, 7.183], [-1.875, 0.004, 7.0], [-5.624, 0.004, 7.0]]}, "structure_after_dft": {"cell_A": [[0.0, 4.329, 0.0], [-7.498, 0.0, 0.0], [0.0, 0.0, 28.499]], "symbols": ["B", "N", "B", "N", "B", "N", "B", "N", "B", "N", "B", "N", "As", "As", "As", "As", "As", "As", "As", "As", "As", "As", "As", "As", "As", "As", "As", "As", "As", "As", "As", "As"], "positions_A": [[-5.015, 4.223, 21.44], [-5.015, 5.666, 21.44], [-6.265, 6.387, 21.447], [-6.265, 7.832, 21.45], [-2.515, 4.223, 21.441], [-2.515, 5.666, 21.441], [-3.765, 6.386, 21.434], [-3.765, 7.83, 21.437], [-0.016, 4.224, 21.452], [-0.016, 5.667, 21.461], [-1.266, 6.387, 21.447], [-1.266, 7.832, 21.451], [0.0, 0.342, 17.967], [-3.749, 0.342, 17.972], [-1.874, 3.054, 17.894], [-5.624, 3.054, 17.894], [-5.624, 2.592, 15.433], [-1.875, 2.592, 15.433], [0.0, 0.888, 15.432], [-3.749, 0.888, 15.432], [-3.749, 0.854, 12.644], [0.0, 0.854, 12.644], [-5.624, 3.479, 12.454], [-1.875, 3.479, 12.454], [-1.875, 3.446, 9.798], [-5.624, 3.446, 9.798], [-3.749, 1.742, 9.749], [0.0, 1.742, 9.749], [-7.498, 1.708, 7.266], [-3.749, 1.708, 7.266], [-1.875, 0.004, 7.125], [-5.624, 0.004, 7.125]]}}], "notes_on_the_results": {"known_limit": "A grown sheet's large moiré, with its tightly and loosely bound regions, isn't represented. Free h-BN's calculated conduction edge lies at Γ and near the vacuum level, so it is probably a diffuse state outside the sheet, which a contact would move. It was shifted rigidly all the same. The barrier to the sheet's own band at K is about 0.5 eV higher. ", "notes": ["in the first cell, a second start, pressed to 2.2 Å from the contact, found no lower minimum close to it", "in the second cell, a second start, pressed to 2.2 Å from the contact, found no lower minimum close to it"]}, "run_times": ["starting structure from the learned potential PET-MAD, 2 runs (28 to 32 atoms): 29 to 31 s each on 16 vCPUs (AMD EPYC, Intel Xeon).", "r²SCAN+rVV10 relaxation in our DFT code, 4 runs (28 to 32 atoms): 50 to 437 s each on 16 vCPUs (AMD EPYC, Intel Xeon).", "r²SCAN+rVV10 single point in our DFT code, 2 runs (28 to 32 atoms): 39 to 78 s each on 16 vCPUs (AMD EPYC).", "r²SCAN+rVV10 single points on the whole and its two parts in our DFT code, 2 runs (28 to 32 atoms): 46 to 58 s each on 16 vCPUs (AMD EPYC)."]}